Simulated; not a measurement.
{"formula": "ZrO2", "space_group": "P2_1/c", "property": "point defect", "of": {"defect": "Ge on Zr's site"}, "method": {"name": "DD-RSH-CAM supercell at one k-point, with the atoms relaxed from where r²SCAN left them after a search in PBEsol, and corrected for its size, with r²SCAN's changes of energy in a larger supercell of 144 atoms", "program": "VASP 6.6.1, with our DFT code for the band gap and the permittivities, and pydefect 0.10.1 for the correction", "known_error": "This sort of defect wasn't checked systematically, but donors' levels deeper than 0.1 eV were 0.4 eV from measured ones on average, and anion vacancies' 0.2 eV; those tests had no larger supercell and no relaxation in the hybrid. This method failed a later check on impurities of many sorts, though it would have passed without the cases in Ge. It missed 6 of 24 measured levels, and we allowed at most a fifth. With each missed one put at a band edge, it was off by 19% of the gap on average, and a guess of mid-gap by 28%. That leaves out 82 more, which it hadn't settled or hadn't been run for. Of the 17 in hosts other than Ge it missed 3, and was off by 14%, against that guess's 25%."}, "notes": ["Charges from +2 to −2 were calculated, in a supercell of 72 atoms whose images lie 9.6 Å apart. There, at one mean-value k-point, away from Γ, VASP relaxed 48 defect structures with PBEsol, and then, with r²SCAN, the best at each charge that the defect held. A relaxation stops, often at its first step in the second functional, once it is predicted to gain under 4 meV more in the first or 8 meV in the second, and that gain is counted. One that runs out of steps may have up to 50 meV left. The size correction (after Kumagai and Oba) uses a static permittivity of 17 to 23 by axis.", "An electron that might trap itself beside it wasn't sought. This Ge has no valence electron left to give once the defect's charge is 0, so at +2 the further holes are on the host's atoms. Only the nearest neighbours are listed, so longer bonds may be left out.", "The remaining notes are on the crystal's structure and ground state.", "The gap in r²SCAN is typically 20 to 30% too narrow, by our tests."], "structure": {"cell": {"a": 5.154, "b": 5.225, "c": 5.332, "beta": 99.41}, "sites": [["Zr", "4e", 0.2239, 0.0422, 0.2903], ["O", "4e", 0.0503, 0.7427, 0.5222], ["O", "4e", 0.4313, 0.1674, 0.6551]], "relaxed_in": "r²SCAN", "starting_structure": "a measured one from the Crystallography Open Database"}, "values": {"host_band_gap_eV": 6.27, "stable_charges": [2, 0, -2], "transition_levels": [{"charges": "+2/0", "above_valence_band_eV": 1.71, "below_conduction_band_eV": 4.57}, {"charges": "0/-2", "above_valence_band_eV": 4.4, "below_conduction_band_eV": 1.87}]}, "ground_state": {"method": "r²SCAN", "program": "our DFT code", "energy_above_hull_meV_per_atom": 0, "magnetic_order": "none"}, "notes_on_the_results": {"notes": ["VASP then relaxed the perfect cell and five of the defect's structures in DD-RSH-CAM, on the same lattice. The perfect cell's atoms moved by up to 0.05 Å, which gained 0.12 eV, and the defect's structures were given the same moves beforehand. The valence-band top is the perfect cell's highest level, moved by r²SCAN's step from its k-point to the true top. The gap of 6.27 eV is DD-RSH-CAM's by our DFT code on r²SCAN's structure, plus the 0.11 eV by which relaxing widened it at the cell's k-point. DD-RSH-CAM's share of exact exchange falls from 100% at short range to 21% at long range, which is the inverse of the crystal's electronic permittivity, and is half way between at 0.3 Å. Where a band edge is made of d levels whose shell isn't full, DD-RSH-CAM's gap can be far too wide: by 1 to 3 eV in the monoxides from MnO to NiO (Liu et al., 2020, J. Phys.: Condens. Matter 32, 015502). In our tests it is 0.7 eV too wide in TiO₂, whose shell is empty, and in LiCoO₂, whose cobalt has no moment, it is 6.5 eV where HSE06 gives 4.2.", "With r²SCAN, VASP also relaxed the states that are stable or nearly so in a larger supercell, of 144 atoms whose images lie 12.5 Å apart, and corrected them likewise. That changed their energies by +0.07 eV at +2, +0.03 eV at +1, +0.02 eV at 0, +0.02 eV at −1 and 0.00 eV at −2. DD-RSH-CAM wasn't run in that cell, and its energies at those charges are given the same changes.", "As the Fermi level rises through the gap, the defect's charge goes from +2 to 0, then −2. (+2/0) lies 1.71 eV above the valence-band top and 4.57 eV below the conduction-band bottom. It takes more than one electron at once (negative U), and there the charge +1 lies 0.22 eV higher. (0/−2) lies 4.40 eV above the valence-band top and 1.87 eV below the conduction-band bottom. It takes more than one electron at once (negative U), and there the charge −1 lies 0.26 eV higher.", "Counting from the valence-band top, the study from r²SCAN's energies, in HSE06's gap of 5.2 eV, has (+2/0) at 0.82 eV; (0/−2) at 3.74 eV. That puts (+2/0) 4.38 eV and (0/−2) 1.47 eV below HSE06's conduction-band bottom.", "At a charge of 0, it has 6 O at 1.85 to 2.37 Å, where Zr had 7 O at 2.05 to 2.28 Å (of which 1 O is now 2.88 Å away). At a charge of −2, it has 3 O at 1.93 to 2.02 Å, where Zr had 7 O at 2.05 to 2.28 Å (of which 4 O are now 2.63 to 2.74 Å away), and lies 0.3 Å off the site. At a charge of +2, it has 6 O at 1.83 to 2.05 Å, where Zr had 7 O at 2.05 to 2.28 Å (of which 1 O is now 2.73 Å away), and lies 0.5 Å off the site, and one O atom has moved 1.1 Å off its site, and two O have formed a bond of 1.46 Å.", "The defect's own relaxation in DD-RSH-CAM gained 0.07 eV at +2, 0.10 eV at +1, 0.09 eV at 0, 0.14 eV at −1 and 0.06 eV at −2.", "The following capture's numbers are only for information, and aren't settled, since one of its two states isn't counted as stable. At a charge of −2 the defect can capture a hole from the valence-band top, which frees 4.14 eV. The atoms then move, by 1.9 amu^½ Å in mass-weighted distance, and give 1.26 eV to phonons, so the emission peaks at 2.88 eV. Of that relaxation, 0.32 eV is the correction for the cell's size, mostly for the ions' polarisation beyond it. The motion and its forces are only those within the cell. By the forces that set off that motion, the phonons' mean energy is 68 meV, and so the Huang–Rhys factor is 18. That makes the band 0.69 eV wide at half its height in the cold, and 0.74 eV at 300 K. The two states' parabolas cross 1.6 eV up, which is the classical barrier to capture without light. Any error in DD-RSH-CAM's gap passes into these energies. This capture is at the level (−1/−2), 4.14 eV above the valence-band top and 2.13 eV below the conduction-band bottom. That isn't among the levels above, since the state at a charge of −1 misses being stable by 0.26 eV where it comes nearest. In that state, with one unpaired electron and 51% of the atoms' spin on one Ge, it has 3 O at 1.81 to 1.84 Å, where Zr had 7 O at 2.05 to 2.28 Å (of which 4 O are now 2.48 to 2.80 Å away), and lies 0.4 Å off the site.", "In the study in r²SCAN, but for the move of the valence-band top to HSE06's, the last hole at a charge of +2 is bound hardly more deeply, if at all, than one that traps itself in the perfect crystal, which gains 0.38 eV with its self-interaction avoided. So it may belong or pass to the host, and that charge may not be stable.", "The functionals r²SCAN, HSE06 and DD-RSH-CAM agree that this defect can turn positive (a donor level) or negative (an acceptor level), and that it is stable at a charge of +2, 0 and −2. A level counts here however deep it is, and needn't dope the crystal. Further charges may be stable in r²SCAN. Of the levels that can be compared, (+2/0) differs most: r²SCAN, HSE06 and DD-RSH-CAM put it 16%, 19% and 27% of the way up their gaps, and differ by 11% of the gap. These results aren't independent: each hybrid starts from r²SCAN's structures and spins and tries no other charge, and r²SCAN takes HSE06's band edges.", "Across a series of dopants on Zr's site in this crystal, r²SCAN, HSE06 and DD-RSH-CAM mostly agree on the trend of the levels that all three give as values. Among 13 dopants, 30 pairs of those levels have the same charges and lie at least 5% of the gap apart in some functional, and all three put 29 of these pairs in the same order. That leaves out any level that one of them doesn't settle, on which they may agree less. On whether a dopant can turn positive, negative, both or neither anywhere in the gap, they agree for 10 of the 10 whose stable charges all three give."]}, "run_times": {"this_property": ["Our DFT code, r²SCAN DFPT permittivity and Born charges with their ground state (12 atoms, 72 k-points, further k-points of its own for the field's response): 9 s on 16 vCPUs (Intel Xeon).", "Our DFT code, RPA@r²SCAN dielectric matrix at one q-point with its ground state (12 atoms, 4 k-points, 1,272 empty bands, 150 eV screening cutoff): 15 s on 16 vCPUs (AMD EPYC).", "Our DFT code, DD-RSH-CAM single point (12 atoms, 40 k-points): 30 s on 16 vCPUs (Intel Xeon).", "Our DFT code, DD-RSH-CAM's screened stand-in single point with band energies (12 atoms, 40 k-points, bands at 5 k-points): 45 s on 16 vCPUs (AMD EPYC).", "Our DFT code, r²SCAN single point (12 atoms, 72 k-points): 8 s on 4 vCPUs (AMD EPYC).", "Our DFT code, HSE06 single point with band energies (12 atoms, 40 k-points, bands at 5 k-points): 29 s on 16 vCPUs (AMD EPYC).", "Our DFT code, r²SCAN single point with band energies (12 atoms, 126 k-points, bands at 4 k-points): 7 s on 4 vCPUs (AMD EPYC).", "Our DFT code, r²SCAN DFPT Γ-point phonons, permittivity and Born charges with their ground state (12 atoms, 72 k-points, further k-points of its own for the field's response): 28 s on 16 vCPUs (Intel Xeon).", "pydefect, finite-size charge corrections, 66 runs: 1 to 5 s each on 4 vCPUs, summing to 2.7 min.", "Its runs, timed or not, include those on the perfect crystal, and the semilocal search for the defect's structures."]}}